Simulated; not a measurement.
{"formula": "Y2Nb4Ga3C3", "space_group": "C2/c", "property": "orbital make-up of the electronic states", "method": {"name": "r²SCAN, with Löwdin's projections of the states", "program": "our DFT code", "known_error": "In our tests on 61 crystals, our DFT code and VASP agreed within 0.05 eV on a centre and 1 point on a share nine times in ten, but another choice of orbitals often changes a share by 10 to 60% of itself, and typically moves a centre by 0.1 eV, or by 0.3 for an early metal's d and 0.7 for a metal's p."}, "notes": ["Our DFT code projects the states on free atoms' orbitals, made orthogonal by Löwdin's method, and our own script averages over energy, so counts and shares are approximate.", "A shell's centre is the mean energy of the middle 80% of its filled states, over all its element's atoms, and its marks are the means around their 10% and 90% points. Its count includes its share of the bonds, so a formally empty shell has one too.", "Energies are from the Fermi level, and states are counted down to −17 eV. A shell may have gaps between its marks, so its centre is a mean and needn't be a level. Weight in a distant band can pull a mark far out, and the centre too.", "Densities of states are of both spins, and are converged to about 5%, except beside narrow peaks and in dips. Those at the Fermi level are averaged over about 0.1 eV, so beside a steep edge they take in its tail.", "The rest of the states lies in shells that aren't named, such as most elements' outer s, or in no orbital, as between the atoms. Most metals' empty p shells aren't projected on, so their neighbours' counts and shares take in part of that weight.", "The d shell of Y is wide enough to take in part of the neighbours' states, so its weight in the filled states and at the Fermi level can be too high."], "caution": "The crystal's structure or ground state is in some doubt; see the notes after the results.", "values": {"filled_shells": {"Y 4d": {"electrons_per_atom": 2.0, "centre_eV": null, "lower_mark_eV": null, "upper_mark_eV": -0.4}, "Nb 4d": {"electrons_per_atom": 4.0, "centre_eV": -3.07, "lower_mark_eV": null, "upper_mark_eV": -0.6}, "Ga 4s": {"electrons_per_atom": 1.1, "centre_eV": -6.77, "lower_mark_eV": -9.1, "upper_mark_eV": -3.4}, "Ga 4p": {"electrons_per_atom": 2.3, "centre_eV": -2.95, "lower_mark_eV": null, "upper_mark_eV": -1.0}, "C 2p": {"electrons_per_atom": 3.1, "centre_eV": -3.91, "lower_mark_eV": -5.1, "upper_mark_eV": -2.3}}, "states_at_the_fermi_level_per_eV_per_atom": 0.44, "mean_states_per_eV_per_atom_in_ranges_from_the_fermi_level": {"−1.5 to 0 eV": 0.4, "−0.3 to 0 eV": 0.42, "0 to 0.3 eV": 0.48, "0 to 1.5 eV": 0.46}, "shares_at_the_fermi_level_percent": {"Nb 4d": 55, "Y 4d": 23, "Ga 4p": 10, "C 2p": 5, "Ga 4s": 2, "the rest": 4}, "states_at_the_fermi_level_per_eV_per_atom_of_its_element": {"Y 4d": 0.6, "Nb 4d": 0.73, "Ga 4s": 0.037, "Ga 4p": 0.18, "C 2p": 0.083}}, "structure": {"cell": {"a": 9.767, "b": 5.623, "c": 14.291, "beta": 103.64}, "sites": [["Y", "8f", 0.04, 0.0801, 0.8849], ["Nb", "8f", 0.1115, 0.4047, 0.0806], ["Nb", "8f", 0.2283, 0.4222, 0.4195], ["Ga", "4e", 0, 0.4329, 0.25], ["Ga", "8f", 0.243, 0.156, 0.2524], ["C", "4c", 0.25, 0.25, 0], ["C", "8f", 0.0868, 0.2605, 0.4999]], "relaxed_in": "r²SCAN", "starting_structure": "a calculated one from the Open Quantum Materials Database"}, "ground_state": {"method": "r²SCAN", "program": "our DFT code", "energy_above_hull_meV_per_atom": 34, "magnetic_order": "ferromagnetic", "kind_of_order_is_decided_in_this_method": false}, "notes_on_the_results": {"notes": ["Part of Y 4d lies far down, among the s bands, which pull its lower mark down to −8.3 eV, and can pull its centre too, which comes out at −2.79 eV, so neither is given as a value.", "Part of Nb 4d lies far down, among the s bands, which pull its lower mark down to −7.5 eV, so that isn't given as a value.", "Part of Ga 4p lies far down, among the s bands, which pull its lower mark down to −7.3 eV, so that isn't given as a value.", "Within 1.5 eV of the Fermi level the density of states, per eV and atom and averaged over about 0.1 eV, is highest (0.60) at the lower end of that range. Within 1.5 eV of the Fermi level it is lowest (0.31) at −0.40 eV.", "The remaining notes are on the crystal's structure and ground state.", "The magnetic order is undecided, since the lowest states are too close to rank with confidence. DFT often gives a metal weak moments that the real one lacks, so this one's may not be real."]}, "run_times": {"this_property": ["Our DFT code, r²SCAN single point with density of states (24 atoms, 8×8×8 k-mesh, 14×14×14 k-mesh for the density of states, spin-polarised): 13 min on 16 vCPUs (Intel Xeon)."]}}